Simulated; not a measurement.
{"formula": "Ba2Mn3Sb2O2", "space_group": "I4/mmm", "property": "Raman spectrum", "method": {"name": "harmonic modes at Γ, from force constants by displacements in r²SCAN", "program": "The DFT code, with our own scripts for the modes and their symmetries", "known_error": "In our tests on 8 metals, half of 23 measured Raman lines were met within 2.1%, but three were 13 to 15% off."}, "notes": ["The lines' areas aren't calculated.", "The magnetic order has less symmetry than the atoms, and the modes are averaged over its domains, so any splitting that it causes is left out.", "Scattering by magnons is left out.", "The k-points can move a metal's low modes far: in our tests a denser mesh raised one by half in one metal, and made a large imaginary one real in another.", "Wavevectors q are in the reciprocal axes of the conventional cell.", "The values leave out spin–orbit coupling.", "The remaining notes are on the crystal's structure and ground state.", "r²SCAN can give a metal moments that are too large, or that the real one lacks, and can choose the wrong order.", "r²SCAN's large moments on Mn made several metals' volumes over 5% too large in our tests."], "caution": "Some of these results are doubtful; see the notes after them.", "values": {"lines_allowed_by_symmetry": 6, "strongest_line_cm-1": null, "strongest_line_percent_of_area": null, "strongest_line_efficiency_1e-9_per_cm_per_sr": null, "total_efficiency_1e-9_per_cm_per_sr": null, "lines": [{"frequency_cm-1": 67, "symmetry": "Eg", "kinetic_energy_and_motion": "Ba 50%, Sb 40%"}, {"frequency_cm-1": 99, "symmetry": "Eg", "kinetic_energy_and_motion": "Ba 50%, Sb 34%, Mn 16%"}, {"frequency_cm-1": 127, "symmetry": "A1g", "kinetic_energy_and_motion": "Sb 58%, Ba 42%"}, {"frequency_cm-1": 149, "symmetry": "A1g", "kinetic_energy_and_motion": "Ba 58%, Sb 42%"}, {"frequency_cm-1": 162, "symmetry": "B1g", "kinetic_energy_and_motion": "Mn 100%"}, {"frequency_cm-1": 193, "symmetry": "Eg", "kinetic_energy_and_motion": "Mn 74%, Sb 25%"}], "optical_modes_by_where_symmetry_allows_them": {"Raman": "2A1g + B1g + 3Eg", "infrared": "4A2u + 5Eu", "neither Raman nor infrared": "B2u"}}, "structure": {"cell": {"a": 4.337, "c": 20.983}, "sites": [["Ba", "4e", 0, 0, 0.4176], ["Mn", "2a", 0, 0, 0], ["Mn", "4d", 0, 0.5, 0.25], ["Sb", "4e", 0, 0, 0.1706], ["O", "4c", 0, 0.5, 0]], "relaxed_in": "r²SCAN", "starting_structure": "a calculated one from the Materials Project"}, "ground_state": {"method": "r²SCAN", "program": "dft", "energy_above_hull_meV_per_atom": 9, "magnetic_order": "antiferromagnetic"}, "notes_on_the_results": {"notes": ["In r²SCAN the crystal has no gap, so any laser would be in resonance.", "Its harmonic spectrum, by frozen waves, has a mode of 179i cm⁻¹ at q = (1/2, 1/2, 1/2), so the crystal may distort at 0 K, and all of this is for the undistorted structure. r²SCAN can invent an imaginary mode in a magnetic metal: in our test it gave a stable ferromagnet (hcp Co) a large one, in two programs.", "The remaining notes are on the crystal's structure and ground state.", "In its magnetic order, a distortion shifts atoms by up to 0.01 Å, which is averaged out in the structure that is given.", "The ground state's bands, in r²SCAN, touch or overlap only slightly, and that functional can close a real gap."]}, "run_times": {"this_property": ["r²SCAN finite-difference Γ-point phonons with their ground state (18 atoms, 252 k-points, spin-polarised): 45 min on 16 vCPUs (AMD EPYC)."]}}